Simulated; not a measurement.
{"material": "amorphous SiO₂/largely crystalline HfO₂ with an oxide layer of 50% B and 50% Bi", "family": "dipole layers between amorphous silica and largely crystalline hafnia", "design": {"dopant": "Bi", "codopant": "B", "share": 50}, "added_cations_1e14_per_cm2": {"B": 3.63, "Bi": 3.63}, "method": "Learned potentials made this structure. NEP89 quenched the two films, and PET-MAD relaxed them, and then, with every mass set to 25 u, melted the middle of the stack at 5000 K, held it at 3200 K for 4.5 ps, cooled it to 1400 K in 9 ps and then to 100 K, and relaxed it. r²SCAN at 500 eV (PAW, Γ point, dipole correction) then relaxed it for up to 12 steps, towards 0.12 eV/Å. Atoms tagged 0 stayed where the potentials put them, and those tagged 2 moved as one body. The undoped stacks' and crystalline oxides' values were calculated beforehand in the DFT code, with the same PAW files. A threshold shift is the vacuum step of a blank, which is the same stack with a layer of HfO₂, less this stack's.", "check_against_measurements": "This method missed its check: for six elements, differences between mean shifts were 0.32 V off, where 0.25 was allowed and predicting no change gives 0.44. That supports a large change's direction, and not its size. The other quantities are unchecked. No measured shift was compared for B. No measured shift was compared for Bi.", "limits": "There is no silicon channel, gate metal or fixed charge, and the layer was put at the interface by hand. The potentials have no explicit long-range electrostatics. PET-MAD's energies favour large dipoles more than r²SCAN's do, so it probably exaggerates differences between layers. The slab's free faces can set its gap. The melt's height is fixed by an assumed volume for each oxide, which the added thickness mostly repeats.", "note": "This is one small glass. Its step scatters from glass to glass by 0.6 to 1.2 V, depending on the layer, so only the mean of many is a prediction. A state's shares are as the DFT code divides it among the atoms, and another division would give other shares.", "zero_of_the_shifts": "The blank only adds HfO₂ to HfO₂, which should shift nothing, yet its vacuum step lies 0.26 ± 0.05 V from that of the stack with no layer, for an unknown cause. So the zero of these shifts is unsure by about that much, and those from the blank were mostly more negative than the measured ones.", "threshold_shift_of_all_cells_V": {"mean": -0.601, "standard_error": 0.066, "cells": 128, "mean_from_the_stack_with_no_layer": -0.336}, "r2SCAN": {"vacuum_step_hafnia_less_silica_eV": -0.61, "slab_gap_eV": 3.48, "highest_filled_state_shares": {"O": 0.94, "Si": 0.0, "Hf": 0.05, "B": 0.0, "Bi": 0.02}, "lowest_empty_state_shares": {"O": 0.43, "Si": 0.01, "Hf": 0.05, "B": 0.01, "Bi": 0.49}, "threshold_shift_V": -0.729, "largest_force_left_eV_per_angstrom": 1.224, "dopants": {"B": {"effective_coordination_number": 2.92, "oxygen_bond_angstrom": 1.37, "share_of_its_oxygens_on_Si": 0.4, "share_of_its_oxygens_on_Hf": 0.3}, "Bi": {"effective_coordination_number": 4.25, "oxygen_bond_angstrom": 2.259, "share_of_its_oxygens_on_Si": 0.11, "share_of_its_oxygens_on_Hf": 0.89}}, "Si_O_Si_bridges": 45, "oxygens_on_one_Si": 7, "O_O_bonds": 0}, "structure_from_the_learned_potentials": {"cell_angstrom": [10.5, 10.5, 30.0], "elements": "O Si O O O O Si O O O Si O O O Si O O Si O Si O Si O O O Si O Si Si O Si Si O O O O Si O O O O O Si O O O O O Si Si Si Si O O O O O O O O Si O O Si Si Si O O Si O Si O Hf O O O Hf Hf Hf O O O Hf Hf O O O Hf Hf O O Hf O O O O Hf O O Hf Hf Hf O O O O O O Hf O Hf O O O O O Hf O Hf Hf O Hf O Hf O O O O O O Hf O Hf O O O O O Hf Hf O O O O O O O O O B B O O B Bi B Bi O O O O O Bi Bi", "tags": "10101111011001011011101010001011110111000010000100101010010000010110110022222221112212211212111112211222112221112121212121212121221122121211121111111111111111111111", "positions_angstrom": [[7.324, 4.696, 12.316], [9.276, 6.598, 9.2], [1.415, 10.195, 10.918], [2.996, 5.014, 5.483], [7.464, 1.284, 11.776], [5.41, 9.877, 15.991], [0.084, 4.999, 14.851], [9.843, 0.429, 12.848], [1.563, 6.036, 7.214], [8.507, 6.239, 10.563], [0.098, 0.56, 11.405], [9.256, 2.443, 7.767], [2.486, 1.594, 9.207], [5.196, 9.289, 12.267], [8.118, 1.306, 7.656], [9.44, 0.35, 10.279], [4.399, 7.542, 13.798], [5.619, 5.34, 8.754], [3.709, 0.87, 11.487], [2.783, 0.346, 10.249], [1.232, 4.229, 14.021], [3.418, 9.474, 7.737], [3.264, 2.885, 13.069], [8.483, 7.932, 8.682], [4.988, 1.176, 13.948], [4.455, 5.193, 6.186], [5.246, 6.572, 5.824], [1.819, 4.564, 6.55], [6.79, 8.957, 11.98], [4.248, 5.209, 7.844], [3.663, 1.326, 13.028], [0.562, 3.498, 10.698], [2.155, 4.372, 16.997], [9.638, 3.953, 11.352], [0.328, 7.123, 9.146], [3.562, 7.463, 11.817], [5.863, 0.834, 15.285], [1.755, 4.375, 11.389], [0.644, 3.569, 9.055], [4.739, 2.2, 7.9], [10.146, 8.079, 6.772], [4.772, 8.794, 7.161], [8.744, 3.982, 12.726], [6.522, 4.073, 8.235], [7.016, 1.912, 6.622], [3.622, 9.763, 9.34], [6.17, 6.789, 8.282], [7.723, 9.623, 13.086], [5.922, 2.996, 7.144], [5.887, 7.631, 6.908], [7.815, 0.507, 10.396], [8.675, 8.676, 7.256], [2.587, 0.382, 13.834], [8.685, 10.321, 7.305], [0.775, 2.032, 11.312], [0.257, 4.085, 6.447], [2.465, 3.141, 7.072], [9.326, 5.117, 13.793], [2.119, 8.528, 7.59], [7.323, 1.287, 9.071], [10.026, 3.853, 7.901], [3.101, 0.407, 7.004], [5.366, 3.873, 5.884], [7.088, 5.919, 11.276], [0.922, 7.451, 7.653], [8.219, 0.854, 13.214], [6.754, 7.313, 12.055], [9.201, 5.213, 8.301], [2.361, 4.187, 12.878], [5.809, 5.444, 10.365], [3.167, 1.871, 7.752], [7.318, 8.254, 6.418], [9.729, 2.4, 22.988], [8.374, 9.404, 24.448], [3.124, 5.9, 24.458], [8.374, 5.899, 24.449], [9.742, 5.899, 22.981], [7.073, 4.147, 24.087], [9.742, 9.401, 22.979], [4.866, 3.696, 18.624], [9.655, 2.555, 20.824], [4.721, 4.666, 16.222], [1.827, 7.65, 24.088], [7.079, 7.65, 24.079], [5.144, 0.407, 19.216], [8.316, 0.664, 22.498], [5.924, 2.402, 24.516], [6.061, 9.33, 18.182], [7.731, 7.172, 20.414], [3.066, 4.142, 22.507], [3.984, 8.886, 18.219], [1.82, 0.652, 24.095], [5.977, 8.084, 19.765], [4.03, 9.417, 20.945], [0.256, 6.968, 17.65], [0.069, 9.696, 17.623], [3.781, 7.678, 20.031], [0.672, 2.4, 24.517], [5.595, 4.148, 22.703], [3.626, 3.118, 16.837], [5.762, 5.463, 17.673], [4.49, 5.9, 22.985], [0.346, 4.148, 22.705], [5.934, 5.905, 24.508], [8.657, 2.581, 13.511], [6.935, 5.491, 19.57], [3.078, 7.652, 22.503], [5.594, 0.654, 22.703], [4.478, 2.401, 22.994], [10.37, 1.946, 17.74], [1.35, 0.729, 17.667], [9.241, 5.801, 20.803], [5.935, 9.399, 24.509], [4.112, 2.374, 20.914], [5.605, 7.652, 22.691], [5.971, 7.478, 16.934], [7.073, 0.653, 24.086], [5.523, 1.928, 16.483], [4.489, 9.402, 22.987], [6.196, 2.025, 18.673], [3.116, 2.403, 24.476], [0.132, 8.623, 19.186], [8.317, 4.141, 22.499], [8.258, 4.004, 20.314], [0.683, 5.904, 24.512], [10.103, 4.274, 16.182], [3.123, 9.403, 24.459], [1.585, 10.396, 19.55], [0.346, 0.654, 22.704], [3.065, 0.664, 22.508], [1.778, 5.735, 18.3], [3.766, 6.192, 18.413], [1.821, 4.147, 24.094], [8.366, 2.402, 24.467], [4.398, 5.92, 20.905], [0.357, 7.651, 22.694], [1.808, 7.492, 19.627], [8.329, 7.652, 22.494], [3.34, 0.634, 20.22], [3.617, 4.19, 20.328], [9.824, 9.452, 20.886], [0.682, 9.397, 24.51], [9.037, 7.626, 16.132], [1.795, 4.526, 19.822], [3.34, 5.427, 13.226], [2.969, 1.833, 18.442], [7.121, 9.533, 10.505], [7.401, 0.881, 14.737], [2.374, 1.791, 15.797], [4.412, 8.272, 12.562], [2.425, 0.572, 15.175], [6.898, 2.46, 20.503], [0.51, 6.505, 15.339], [3.661, 6.663, 12.951], [7.372, 6.818, 15.229], [10.228, 7.056, 16.376], [8.847, 2.66, 16.512], [7.374, 5.221, 16.502], [8.588, 8.145, 19.029], [7.931, 3.239, 18.368], [7.32, 0.414, 18.038], [2.288, 10.018, 16.051], [8.705, 0.744, 20.241], [3.782, 8.339, 16.19]]}, "structure_after_r2SCAN": {"cell_angstrom": [10.5, 10.5, 30.0], "elements": "O Si O O O O Si O O O Si O O O Si O O Si O Si O Si O O O Si O Si Si O Si Si O O O O Si O O O O O Si O O O O O Si Si Si Si O O O O O O O O Si O O Si Si Si O O Si O Si O Hf O O O Hf Hf Hf O O O Hf Hf O O O Hf Hf O O Hf O O O O Hf O O Hf Hf Hf O O O O O O Hf O Hf O O O O O Hf O Hf Hf O Hf O Hf O O O O O O Hf O Hf O O O O O Hf Hf O O O O O O O O O B B O O B Bi B Bi O O O O O Bi Bi", "tags": "10101111011001011011101010001011110111000010000100101010010000010110110022222221112212211212111112211222112221112121212121212121221122121211121111111111111111111111", "positions_angstrom": [[7.456, 4.718, 12.323], [9.276, 6.598, 9.2], [1.46, 10.174, 10.898], [2.996, 5.014, 5.483], [7.555, 1.272, 11.72], [5.549, 9.812, 15.744], [0.443, 5.216, 14.61], [9.883, 0.297, 12.786], [1.563, 6.036, 7.214], [8.511, 6.264, 10.558], [0.1, 0.474, 11.337], [9.256, 2.443, 7.767], [2.486, 1.594, 9.207], [5.115, 9.212, 12.122], [8.118, 1.306, 7.656], [9.449, 0.216, 10.211], [4.402, 7.46, 13.662], [5.619, 5.34, 8.754], [3.776, 0.889, 11.405], [2.806, 0.348, 10.233], [1.301, 4.105, 13.801], [3.418, 9.474, 7.737], [3.405, 2.755, 13.129], [8.483, 7.932, 8.682], [5.29, 1.093, 13.712], [4.455, 5.193, 6.186], [5.246, 6.572, 5.824], [1.819, 4.564, 6.55], [6.733, 8.935, 11.927], [4.248, 5.209, 7.844], [3.863, 1.214, 12.974], [0.652, 3.47, 10.675], [2.666, 4.461, 16.307], [9.839, 4.14, 11.357], [0.328, 7.123, 9.146], [3.476, 7.376, 11.718], [6.078, 0.731, 15.103], [2.004, 4.156, 11.26], [0.644, 3.569, 9.055], [4.739, 2.2, 7.9], [10.146, 8.079, 6.772], [4.772, 8.794, 7.161], [8.897, 4.021, 12.682], [6.522, 4.073, 8.235], [7.016, 1.912, 6.622], [3.622, 9.763, 9.34], [6.17, 6.789, 8.282], [7.65, 9.62, 13.034], [5.922, 2.996, 7.144], [5.887, 7.631, 6.908], [7.833, 0.454, 10.36], [8.675, 8.676, 7.256], [2.888, 0.175, 13.793], [8.685, 10.321, 7.305], [0.654, 1.984, 11.256], [0.257, 4.085, 6.447], [2.465, 3.141, 7.072], [9.472, 5.084, 13.852], [2.119, 8.528, 7.59], [7.323, 1.287, 9.071], [10.026, 3.853, 7.901], [3.101, 0.407, 7.004], [5.366, 3.873, 5.884], [7.112, 5.906, 11.274], [0.922, 7.451, 7.653], [8.321, 0.826, 13.146], [6.743, 7.292, 12.037], [9.201, 5.213, 8.301], [2.546, 4.044, 12.781], [5.836, 5.413, 10.366], [3.167, 1.871, 7.752], [7.318, 8.254, 6.418], [9.987, 1.995, 22.563], [8.632, 8.999, 24.024], [3.381, 5.495, 24.033], [8.632, 5.494, 24.025], [10.0, 5.494, 22.556], [7.33, 3.742, 23.662], [9.999, 8.996, 22.554], [5.066, 3.625, 18.345], [9.939, 2.182, 20.34], [5.339, 4.509, 15.98], [2.085, 7.244, 23.663], [7.337, 7.245, 23.654], [5.27, 0.316, 18.75], [8.573, 0.259, 22.073], [6.182, 1.997, 24.091], [6.177, 9.241, 17.826], [8.36, 6.958, 19.908], [3.323, 3.737, 22.082], [4.143, 8.726, 18.031], [2.077, 0.247, 23.67], [6.668, 7.975, 19.259], [4.41, 9.029, 20.521], [1.191, 7.592, 16.731], [-0.214, 10.264, 17.868], [3.845, 7.302, 19.682], [0.929, 1.995, 24.093], [5.852, 3.742, 22.278], [4.013, 3.122, 16.548], [6.067, 5.48, 17.496], [4.747, 5.495, 22.561], [0.604, 3.742, 22.28], [6.192, 5.5, 24.083], [8.829, 2.572, 13.342], [7.277, 5.293, 19.299], [3.336, 7.247, 22.079], [5.851, 0.249, 22.278], [4.735, 1.996, 22.57], [10.769, 2.381, 17.153], [1.483, 0.932, 17.463], [9.626, 5.4, 20.454], [6.193, 8.993, 24.084], [4.394, 2.031, 20.518], [5.862, 7.246, 22.267], [6.142, 7.432, 16.581], [7.33, 0.248, 23.662], [5.713, 1.853, 16.241], [4.747, 8.997, 22.562], [6.405, 1.916, 18.362], [3.373, 1.998, 24.051], [0.452, 8.532, 18.68], [8.574, 3.736, 22.074], [8.576, 3.715, 19.965], [0.94, 5.498, 24.087], [10.662, 5.0, 16.228], [3.381, 8.998, 24.035], [1.925, 10.172, 19.131], [0.603, 0.249, 22.279], [3.322, 0.259, 22.084], [1.816, 5.594, 17.623], [3.916, 6.198, 17.817], [2.079, 3.742, 23.669], [8.624, 1.997, 24.042], [4.476, 5.497, 20.39], [0.614, 7.246, 22.27], [1.946, 7.204, 19.244], [8.587, 7.247, 22.069], [3.64, 0.268, 19.899], [3.579, 3.747, 19.9], [9.83, 8.834, 20.379], [0.939, 8.992, 24.086], [9.671, 7.943, 15.476], [1.91, 4.415, 19.142], [3.5, 5.295, 13.106], [3.057, 1.975, 18.316], [7.087, 9.514, 10.457], [7.661, 0.897, 14.7], [2.76, 1.663, 15.664], [4.347, 8.188, 12.442], [2.626, 0.415, 15.114], [7.184, 2.185, 20.139], [1.02, 6.751, 14.535], [3.671, 6.569, 12.841], [7.796, 6.924, 15.039], [10.906, 7.482, 15.597], [9.179, 3.244, 16.168], [7.871, 5.447, 16.489], [9.484, 7.225, 18.337], [8.114, 3.086, 17.981], [7.499, 0.261, 17.738], [2.188, 9.944, 15.996], [8.913, 0.376, 19.706], [3.804, 8.087, 16.084]]}, "run_times": ["melt and quench of 2 cells with the learned potential PET-MAD, 64 runs (164 atoms): 2,165 to 8,249 s each on 4 vCPUs (AMD EPYC, Intel Xeon).", "r²SCAN relaxation, 128 runs (164 atoms): 113 to 926 s each on 16 vCPUs (AMD EPYC, Intel Xeon).", "HSE06 single point, 4 runs (164 atoms): 850 to 1,168 s each on 16 vCPUs (Intel Xeon)."]}